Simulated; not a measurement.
{"series": "Pairs of H in oxygen vacancies in amorphous InGaZnO₄ (cooled at 270 K/ps)", "what_changes": "the site, named by the metals about the O that was taken out", "about": "These values are gathered from the members' own records, and the series may have further members that aren't given here. A pair of members is compared in the methods that have both. The methods disagree on it if two put it in opposite orders, each by more than any stated margin, and it's otherwise too close to tell if one is within that margin. Signs are counted likewise. A percentage is null where the mean size is within the margin. Agreement between methods doesn't show that they're right.", "quantities": [{"quantity": "the level (+2/0) from the conduction edge, in eV", "methods_and_checks": ["Plane-wave PAW DFT, in periodic amorphous cells of about 72 metal atoms that a learned potential quenched and r²SCAN relaxed. r²SCAN found the structures, and the hybrids are single points there. DD-PBE0 has 1/ε∞ of exact exchange, and HISS is a double range-separated hybrid. \"HSE06, relaxed\" is no single point, but has each structure converged again in HSE06. At each charge DFT relaxed starting structures about the site, and for a full shell that stayed there a learned potential proposed more. The lowest form at the site was taken, which needn't be the lowest in the cell. Where hops were searched, it then settled, step by step, into any lower minimum that it reaches with its electrons kept, either over less than 0.2 eV or, if that minimum is no hop away, by a way no higher than its lowest hop. Values are for the settled form unless they say otherwise. At charge 0 only forms with both H on metals were searched, and others may lie lower. At +2, which was searched less widely, the pair is H₂, or one H on metal with a hydroxyl near it. A formation energy has the Fermi level at the conduction edge, counts O from ½O₂ and H from ½H₂ at rest, and has Kumagai and Oba's correction for a charge's images. A level (q/q′) is the Fermi level at which those charges tie. Levels are counted from the same method's conduction edge in the perfect cell, with its atoms at rest, so a negative one is in the gap and a positive one in the band. A site that has no such form, as one that traps nothing, has no value. From each method's conduction edge, 29 levels lay on average 0.57 eV higher in r²SCAN than in the RPA with G₀W₀'s edge, and 0.40 higher in HSE06 (19 and 14% of G₀W₀'s gap). DD-PBE0's and HISS's differed from the RPA's by 2 and 5% of it (root mean squares), though their gaps are 17% wider. In a larger sample r²SCAN's offset from the RPA was about 60% greater in Ga₂O₃ than in In-rich films, and HSE06's 35% (from seven and eight levels), so both probably understate a fall in levels with Ga. Shallow forms may ionise in a larger cell, and are commonest in films with little Ga. We found no measured thermodynamic level or formation energy of this defect in an amorphous film, so those and their trends with composition are unchecked. HSE06's gap of amorphous InGaZnO₄ is 21% under measured ones, and DD-PBE0's and HISS's are 8 to 9% over."], "members": [{"member": "cell 1, site 118 (In2GaZn)", "r²SCAN": 0.64, "HSE06": 0.48, "DD-PBE0": 0.07, "HISS": 0.14}, {"member": "cell 2, site 133 (InGaZn2)", "r²SCAN": 0.85, "HSE06": 0.62, "DD-PBE0": 0.18, "HISS": 0.14, "HSE06, relaxed": 0.58}, {"member": "cell 3, site 167 (In2Zn2)", "r²SCAN": 0.84, "HSE06": 0.63, "DD-PBE0": 0.2, "HISS": 0.23, "HSE06, relaxed": 0.59}, {"member": "cell 4, site 79 (InGaZn2)", "r²SCAN": 0.83, "HSE06": 0.67, "DD-PBE0": 0.26, "HISS": 0.35, "HSE06, relaxed": 0.64}, {"member": "cell 5, site 122 (Ga2Zn)", "note": "Its defect led to a lower form of the cell.", "DD-PBE0": 0.05, "HISS": 0.09}, {"member": "cell 6, site 118 (In2Ga)", "HSE06": 0.36, "DD-PBE0": -0.06, "HISS": -0.03, "HSE06, relaxed": 0.33}, {"member": "cell 7, site 73 (In2Ga2)", "r²SCAN": 0.75, "HSE06": 0.6, "DD-PBE0": 0.19, "HISS": 0.27, "HSE06, relaxed": 0.56}, {"member": "cell 8, site 125 (Zn3)", "note": "Its defect led to a lower form of the cell.", "r²SCAN": 0.49, "HSE06": 0.33, "DD-PBE0": -0.07, "HISS": 0.0, "HSE06, relaxed": 0.26}]}, {"quantity": "the level (+2/0) from the conduction edge once each charge has made the most downhill of its lowest few hops, if any, in eV", "methods_and_checks": ["Plane-wave PAW DFT, in periodic amorphous cells of about 72 metal atoms that a learned potential quenched and r²SCAN relaxed. r²SCAN found the structures, and the hybrids are single points there. DD-PBE0 has 1/ε∞ of exact exchange, and HISS is a double range-separated hybrid. \"HSE06, relaxed\" is no single point, but has each structure converged again in HSE06. At each charge DFT relaxed starting structures about the site, and for a full shell that stayed there a learned potential proposed more. The lowest form at the site was taken, which needn't be the lowest in the cell. Where hops were searched, it then settled, step by step, into any lower minimum that it reaches with its electrons kept, either over less than 0.2 eV or, if that minimum is no hop away, by a way no higher than its lowest hop. Values are for the settled form unless they say otherwise. At charge 0 only forms with both H on metals were searched, and others may lie lower. At +2, which was searched less widely, the pair is H₂, or one H on metal with a hydroxyl near it. A formation energy has the Fermi level at the conduction edge, counts O from ½O₂ and H from ½H₂ at rest, and has Kumagai and Oba's correction for a charge's images. A level (q/q′) is the Fermi level at which those charges tie. Levels are counted from the same method's conduction edge in the perfect cell, with its atoms at rest, so a negative one is in the gap and a positive one in the band. A site that has no such form, as one that traps nothing, has no value. From each method's conduction edge, 29 levels lay on average 0.57 eV higher in r²SCAN than in the RPA with G₀W₀'s edge, and 0.40 higher in HSE06 (19 and 14% of G₀W₀'s gap). DD-PBE0's and HISS's differed from the RPA's by 2 and 5% of it (root mean squares), though their gaps are 17% wider. In a larger sample r²SCAN's offset from the RPA was about 60% greater in Ga₂O₃ than in In-rich films, and HSE06's 35% (from seven and eight levels), so both probably understate a fall in levels with Ga. Shallow forms may ionise in a larger cell, and are commonest in films with little Ga. We found no measured thermodynamic level or formation energy of this defect in an amorphous film, so those and their trends with composition are unchecked. HSE06's gap of amorphous InGaZnO₄ is 21% under measured ones, and DD-PBE0's and HISS's are 8 to 9% over."], "members": [{"member": "cell 1, site 118 (In2GaZn)", "r²SCAN": 0.47, "HSE06": 0.26, "DD-PBE0": -0.14, "HISS": -0.03, "HSE06, relaxed": 0.24}, {"member": "cell 2, site 133 (InGaZn2)", "r²SCAN": 0.85, "HSE06": 0.62, "DD-PBE0": 0.18, "HISS": 0.14, "HSE06, relaxed": 0.58}, {"member": "cell 3, site 167 (In2Zn2)", "r²SCAN": 0.84, "HSE06": 0.63, "DD-PBE0": 0.2, "HISS": 0.23, "HSE06, relaxed": 0.59}, {"member": "cell 4, site 79 (InGaZn2)", "r²SCAN": 0.58, "HSE06": 0.43, "DD-PBE0": 0.02, "HISS": 0.08, "HSE06, relaxed": 0.4}, {"member": "cell 5, site 122 (Ga2Zn)", "note": "Its defect led to a lower form of the cell.", "DD-PBE0": 0.05, "HISS": 0.09}, {"member": "cell 6, site 118 (In2Ga)", "HSE06": 0.36, "DD-PBE0": -0.06, "HISS": -0.03, "HSE06, relaxed": 0.33}, {"member": "cell 7, site 73 (In2Ga2)", "r²SCAN": 0.69, "HSE06": 0.45, "DD-PBE0": 0.01, "HISS": -0.04, "HSE06, relaxed": 0.42}, {"member": "cell 8, site 125 (Zn3)", "note": "Its defect led to a lower form of the cell.", "r²SCAN": 0.49, "HSE06": 0.33, "DD-PBE0": -0.07, "HISS": 0.0, "HSE06, relaxed": 0.26}]}, {"quantity": "the formation energy at charge +2, in eV"}, {"quantity": "the formation energy at charge 0, in eV"}, {"quantity": "the energy of filling the same site's vacancy from H₂, from charge 0 to 0, for each H and with electrons at the conduction edge, in eV", "methods_and_checks": ["Plane-wave PAW DFT, in periodic amorphous cells of about 72 metal atoms that a learned potential quenched and r²SCAN relaxed. r²SCAN found the structures, and the hybrids are single points there. DD-PBE0 has 1/ε∞ of exact exchange, and HISS is a double range-separated hybrid. \"HSE06, relaxed\" is no single point, but has each structure converged again in HSE06. At each charge DFT relaxed starting structures about the site, and for a full shell that stayed there a learned potential proposed more. The lowest form at the site was taken, which needn't be the lowest in the cell. Where hops were searched, it then settled, step by step, into any lower minimum that it reaches with its electrons kept, either over less than 0.2 eV or, if that minimum is no hop away, by a way no higher than its lowest hop. Values are for the settled form unless they say otherwise. At charge 0 only forms with both H on metals were searched, and others may lie lower. At +2, which was searched less widely, the pair is H₂, or one H on metal with a hydroxyl near it. A formation energy has the Fermi level at the conduction edge, counts O from ½O₂ and H from ½H₂ at rest, and has Kumagai and Oba's correction for a charge's images. A level (q/q′) is the Fermi level at which those charges tie. Levels are counted from the same method's conduction edge in the perfect cell, with its atoms at rest, so a negative one is in the gap and a positive one in the band. A site that has no such form, as one that traps nothing, has no value. From each method's conduction edge, 29 levels lay on average 0.57 eV higher in r²SCAN than in the RPA with G₀W₀'s edge, and 0.40 higher in HSE06 (19 and 14% of G₀W₀'s gap). DD-PBE0's and HISS's differed from the RPA's by 2 and 5% of it (root mean squares), though their gaps are 17% wider. In a larger sample r²SCAN's offset from the RPA was about 60% greater in Ga₂O₃ than in In-rich films, and HSE06's 35% (from seven and eight levels), so both probably understate a fall in levels with Ga. Shallow forms may ionise in a larger cell, and are commonest in films with little Ga. We found no measured thermodynamic level or formation energy of this defect in an amorphous film, so those and their trends with composition are unchecked. HSE06's gap of amorphous InGaZnO₄ is 21% under measured ones, and DD-PBE0's and HISS's are 8 to 9% over."], "members": [{"member": "cell 1, site 118 (In2GaZn)", "r²SCAN": 0.4, "HISS": 0.54, "HSE06, relaxed": 0.54}, {"member": "cell 2, site 133 (InGaZn2)", "r²SCAN": -0.14, "HSE06": -0.1, "DD-PBE0": -0.12, "HISS": -0.17, "HSE06, relaxed": -0.1}, {"member": "cell 3, site 167 (In2Zn2)", "r²SCAN": -0.01, "HSE06": 0.03, "DD-PBE0": -0.01, "HISS": -0.14, "HSE06, relaxed": 0.03}, {"member": "cell 4, site 79 (InGaZn2)", "r²SCAN": 0.24, "HSE06": 0.28, "DD-PBE0": 0.26, "HISS": 0.18, "HSE06, relaxed": 0.29}, {"member": "cell 6, site 118 (In2Ga)", "r²SCAN": -0.06, "HSE06": -0.02, "DD-PBE0": -0.06, "HISS": -0.2, "HSE06, relaxed": -0.01}, {"member": "cell 7, site 73 (In2Ga2)", "r²SCAN": 0.27, "HSE06": 0.23, "DD-PBE0": 0.17, "HISS": 0.01, "HSE06, relaxed": 0.26}]}, {"quantity": "the energy of filling the same site's vacancy from H₂, from charge +2 to 0, for each H and with electrons at the conduction edge, in eV", "methods_and_checks": ["Plane-wave PAW DFT, in periodic amorphous cells of about 72 metal atoms that a learned potential quenched and r²SCAN relaxed. r²SCAN found the structures, and the hybrids are single points there. DD-PBE0 has 1/ε∞ of exact exchange, and HISS is a double range-separated hybrid. \"HSE06, relaxed\" is no single point, but has each structure converged again in HSE06. At each charge DFT relaxed starting structures about the site, and for a full shell that stayed there a learned potential proposed more. The lowest form at the site was taken, which needn't be the lowest in the cell. Where hops were searched, it then settled, step by step, into any lower minimum that it reaches with its electrons kept, either over less than 0.2 eV or, if that minimum is no hop away, by a way no higher than its lowest hop. Values are for the settled form unless they say otherwise. At charge 0 only forms with both H on metals were searched, and others may lie lower. At +2, which was searched less widely, the pair is H₂, or one H on metal with a hydroxyl near it. A formation energy has the Fermi level at the conduction edge, counts O from ½O₂ and H from ½H₂ at rest, and has Kumagai and Oba's correction for a charge's images. A level (q/q′) is the Fermi level at which those charges tie. Levels are counted from the same method's conduction edge in the perfect cell, with its atoms at rest, so a negative one is in the gap and a positive one in the band. A site that has no such form, as one that traps nothing, has no value. From each method's conduction edge, 29 levels lay on average 0.57 eV higher in r²SCAN than in the RPA with G₀W₀'s edge, and 0.40 higher in HSE06 (19 and 14% of G₀W₀'s gap). DD-PBE0's and HISS's differed from the RPA's by 2 and 5% of it (root mean squares), though their gaps are 17% wider. In a larger sample r²SCAN's offset from the RPA was about 60% greater in Ga₂O₃ than in In-rich films, and HSE06's 35% (from seven and eight levels), so both probably understate a fall in levels with Ga. Shallow forms may ionise in a larger cell, and are commonest in films with little Ga. We found no measured thermodynamic level or formation energy of this defect in an amorphous film, so those and their trends with composition are unchecked. HSE06's gap of amorphous InGaZnO₄ is 21% under measured ones, and DD-PBE0's and HISS's are 8 to 9% over."], "members": [{"member": "cell 1, site 118 (In2GaZn)", "r²SCAN": 0.49, "HSE06": 0.34, "DD-PBE0": -0.08, "HISS": -0.03, "HSE06, relaxed": 0.32}, {"member": "cell 2, site 133 (InGaZn2)", "r²SCAN": 0.38, "HSE06": 0.15, "DD-PBE0": -0.3, "HISS": -0.3, "HSE06, relaxed": 0.13}, {"member": "cell 3, site 167 (In2Zn2)", "r²SCAN": -0.1, "HSE06": -0.32, "DD-PBE0": -0.79, "HISS": -0.88, "HSE06, relaxed": -0.35}, {"member": "cell 4, site 79 (InGaZn2)", "r²SCAN": -0.12, "HSE06": -0.31, "DD-PBE0": -0.72, "HISS": -0.68, "HSE06, relaxed": -0.33}, {"member": "cell 6, site 118 (In2Ga)", "r²SCAN": 0.16, "HSE06": 0.03, "DD-PBE0": -0.41, "HSE06, relaxed": 0.02}, {"member": "cell 7, site 73 (In2Ga2)", "r²SCAN": 0.97, "HSE06": 0.8, "DD-PBE0": 0.39, "HSE06, relaxed": 0.78}]}, {"quantity": "the barrier of the lowest hop found at charge 0 (H moves among the metals), in eV", "methods_and_checks": ["Plane-wave PAW DFT, in periodic amorphous cells of about 72 metal atoms that a learned potential quenched and r²SCAN relaxed. r²SCAN found the structures, and the hybrids are single points there. DD-PBE0 has 1/ε∞ of exact exchange, and HISS is a double range-separated hybrid. \"HSE06, relaxed\" is no single point, but has each structure converged again in HSE06. At each charge DFT relaxed starting structures about the site, and for a full shell that stayed there a learned potential proposed more. The lowest form at the site was taken, which needn't be the lowest in the cell. Where hops were searched, it then settled, step by step, into any lower minimum that it reaches with its electrons kept, either over less than 0.2 eV or, if that minimum is no hop away, by a way no higher than its lowest hop. Values are for the settled form unless they say otherwise. At charge 0 only forms with both H on metals were searched, and others may lie lower. At +2, which was searched less widely, the pair is H₂, or one H on metal with a hydroxyl near it. A hop moves an O or H by over 1.5 Å to another site, or changes what an H is bonded to. It keeps any trapped electrons at every minimum and saddle on its way, and in r²SCAN has a barrier back of at least 0.15 eV. Its barrier is r²SCAN's highest saddle over the start, with no zero-point energy or correction for images. Where it has several, those within 0.1 eV of that one were tested too, and some lower ones, as where its prefactor is large. Its rate adds the waiting time over any of them that lengthens the wait by a quarter or more in some method. An untested one may still be the slowest. A rate is along that one way, and counts no time in any minimum but the start. A hop's end may fall further. A single hop may be undone, so these aren't the activation energies of diffusion. A hop is a site's lowest of its sort in r²SCAN, even where the defect would sooner ionise. A site has no value where none of that sort was converged, and may have none where its search suggests a lower one, so those that have one needn't be typical. Nor has it one in a method in which the hop is shallow, with a filled level at its start or a counted saddle over the conduction edge or within 0.3 eV of it. Against the RPA at the same structures, 36 barriers of defects with H were on average 12% lower in r²SCAN, and 7 to 8% in HSE06 and DD-PBE0, while HISS's scattered by 12%. For 24 of bare vacancies, the root mean square difference was 5% in HSE06 and DD-PBE0, 10% in r²SCAN and 14% in HISS. Converged again in cells eight times as large, in r²SCAN at the lower cutoff, 61 barriers moved by 0.10 eV (root mean square; 12% of their mean), and most where the defect rearranges the film widely. Nine more had saddles whose filled level lay over r²SCAN's conduction edge or within 0.3 eV of it, and at least four of those ionised. Even with their electrons kept at the defect, the nine fell by 25% on average (17% in HSE06 at those structures), and two by over 75%. We found no measured barrier or rate that is known to be this defect's, so these values are unchecked. Models of films' anneals and transistors' drift that were built on like calculations have missed their tests against measurements."], "members": [{"member": "cell 1, site 118 (In2GaZn)", "r²SCAN": 0.7, "HSE06": 0.77, "DD-PBE0": 0.79, "HISS": 0.96, "HSE06, relaxed": 0.77}, {"member": "cell 2, site 133 (InGaZn2)", "r²SCAN": 0.39, "DD-PBE0": 0.47}, {"member": "cell 3, site 167 (In2Zn2)", "r²SCAN": 0.81, "HSE06": 0.73, "DD-PBE0": 0.74, "HSE06, relaxed": 0.73}, {"member": "cell 4, site 79 (InGaZn2)", "r²SCAN": 0.52, "HSE06": 0.63, "DD-PBE0": 0.65, "HISS": 0.7, "HSE06, relaxed": 0.64}, {"member": "cell 5, site 122 (Ga2Zn)", "note": "Its defect led to a lower form of the cell.", "r²SCAN": 0.76, "HSE06": 0.74, "DD-PBE0": 0.75, "HISS": 0.8, "HSE06, relaxed": 0.73}, {"member": "cell 6, site 118 (In2Ga)", "note": "In r²SCAN it would probably ionise first.", "r²SCAN": 1.09, "HSE06": 1.14, "DD-PBE0": 1.15, "HISS": 1.23, "HSE06, relaxed": 1.13}, {"member": "cell 7, site 73 (In2Ga2)", "r²SCAN": 0.43, "HSE06": 0.42, "DD-PBE0": 0.42, "HISS": 0.43, "HSE06, relaxed": 0.42}, {"member": "cell 8, site 125 (Zn3)", "note": "Its defect led to a lower form of the cell.", "r²SCAN": 0.85, "HSE06": 0.86, "DD-PBE0": 0.85, "HISS": 0.82, "HSE06, relaxed": 0.86}]}, {"quantity": "the barrier of the lowest hop found at charge 0 (from two H on metals to one H on metal and a hydroxyl), in eV", "methods_and_checks": ["Plane-wave PAW DFT, in periodic amorphous cells of about 72 metal atoms that a learned potential quenched and r²SCAN relaxed. r²SCAN found the structures, and the hybrids are single points there. DD-PBE0 has 1/ε∞ of exact exchange, and HISS is a double range-separated hybrid. \"HSE06, relaxed\" is no single point, but has each structure converged again in HSE06. At each charge DFT relaxed starting structures about the site, and for a full shell that stayed there a learned potential proposed more. The lowest form at the site was taken, which needn't be the lowest in the cell. Where hops were searched, it then settled, step by step, into any lower minimum that it reaches with its electrons kept, either over less than 0.2 eV or, if that minimum is no hop away, by a way no higher than its lowest hop. Values are for the settled form unless they say otherwise. At charge 0 only forms with both H on metals were searched, and others may lie lower. At +2, which was searched less widely, the pair is H₂, or one H on metal with a hydroxyl near it. A hop moves an O or H by over 1.5 Å to another site, or changes what an H is bonded to. It keeps any trapped electrons at every minimum and saddle on its way, and in r²SCAN has a barrier back of at least 0.15 eV. Its barrier is r²SCAN's highest saddle over the start, with no zero-point energy or correction for images. Where it has several, those within 0.1 eV of that one were tested too, and some lower ones, as where its prefactor is large. Its rate adds the waiting time over any of them that lengthens the wait by a quarter or more in some method. An untested one may still be the slowest. A rate is along that one way, and counts no time in any minimum but the start. A hop's end may fall further. A single hop may be undone, so these aren't the activation energies of diffusion. A hop is a site's lowest of its sort in r²SCAN, even where the defect would sooner ionise. A site has no value where none of that sort was converged, and may have none where its search suggests a lower one, so those that have one needn't be typical. Nor has it one in a method in which the hop is shallow, with a filled level at its start or a counted saddle over the conduction edge or within 0.3 eV of it. Against the RPA at the same structures, 36 barriers of defects with H were on average 12% lower in r²SCAN, and 7 to 8% in HSE06 and DD-PBE0, while HISS's scattered by 12%. For 24 of bare vacancies, the root mean square difference was 5% in HSE06 and DD-PBE0, 10% in r²SCAN and 14% in HISS. Converged again in cells eight times as large, in r²SCAN at the lower cutoff, 61 barriers moved by 0.10 eV (root mean square; 12% of their mean), and most where the defect rearranges the film widely. Nine more had saddles whose filled level lay over r²SCAN's conduction edge or within 0.3 eV of it, and at least four of those ionised. Even with their electrons kept at the defect, the nine fell by 25% on average (17% in HSE06 at those structures), and two by over 75%. We found no measured barrier or rate that is known to be this defect's, so these values are unchecked. Models of films' anneals and transistors' drift that were built on like calculations have missed their tests against measurements."], "members": [{"member": "cell 1, site 118 (In2GaZn)", "r²SCAN": 1.1, "HSE06": 1.22, "DD-PBE0": 1.28, "HISS": 1.56, "HSE06, relaxed": 1.22}, {"member": "cell 2, site 133 (InGaZn2)", "r²SCAN": 1.1, "HSE06": 1.18, "DD-PBE0": 1.25, "HISS": 1.47, "HSE06, relaxed": 1.19}, {"member": "cell 3, site 167 (In2Zn2)", "r²SCAN": 1.87, "HSE06": 1.98, "HISS": 2.42, "HSE06, relaxed": 1.97}, {"member": "cell 4, site 79 (InGaZn2)", "r²SCAN": 0.95, "HSE06": 0.98, "DD-PBE0": 1.03, "HISS": 1.23, "HSE06, relaxed": 0.98}, {"member": "cell 5, site 122 (Ga2Zn)", "note": "Its defect led to a lower form of the cell.", "r²SCAN": 1.51, "HSE06": 1.56, "DD-PBE0": 1.62, "HISS": 1.86, "HSE06, relaxed": 1.56}, {"member": "cell 6, site 118 (In2Ga)", "note": "In r²SCAN it would probably ionise first.", "r²SCAN": 1.03, "HSE06": 1.02, "DD-PBE0": 1.07, "HISS": 1.27, "HSE06, relaxed": 1.02}, {"member": "cell 7, site 73 (In2Ga2)", "r²SCAN": 1.06, "HSE06": 0.94, "DD-PBE0": 0.92, "HISS": 0.79, "HSE06, relaxed": 0.95}, {"member": "cell 8, site 125 (Zn3)", "note": "Its defect led to a lower form of the cell.", "r²SCAN": 1.3, "HSE06": 1.46, "DD-PBE0": 1.53, "HISS": 1.81, "HSE06, relaxed": 1.46}]}, {"quantity": "the barrier of the lowest hop found at charge 0 (from two H on metals to H₂), in eV", "methods_and_checks": ["Plane-wave PAW DFT, in periodic amorphous cells of about 72 metal atoms that a learned potential quenched and r²SCAN relaxed. r²SCAN found the structures, and the hybrids are single points there. DD-PBE0 has 1/ε∞ of exact exchange, and HISS is a double range-separated hybrid. \"HSE06, relaxed\" is no single point, but has each structure converged again in HSE06. At each charge DFT relaxed starting structures about the site, and for a full shell that stayed there a learned potential proposed more. The lowest form at the site was taken, which needn't be the lowest in the cell. Where hops were searched, it then settled, step by step, into any lower minimum that it reaches with its electrons kept, either over less than 0.2 eV or, if that minimum is no hop away, by a way no higher than its lowest hop. Values are for the settled form unless they say otherwise. At charge 0 only forms with both H on metals were searched, and others may lie lower. At +2, which was searched less widely, the pair is H₂, or one H on metal with a hydroxyl near it. A hop moves an O or H by over 1.5 Å to another site, or changes what an H is bonded to. It keeps any trapped electrons at every minimum and saddle on its way, and in r²SCAN has a barrier back of at least 0.15 eV. Its barrier is r²SCAN's highest saddle over the start, with no zero-point energy or correction for images. Where it has several, those within 0.1 eV of that one were tested too, and some lower ones, as where its prefactor is large. Its rate adds the waiting time over any of them that lengthens the wait by a quarter or more in some method. An untested one may still be the slowest. A rate is along that one way, and counts no time in any minimum but the start. A hop's end may fall further. A single hop may be undone, so these aren't the activation energies of diffusion. A hop is a site's lowest of its sort in r²SCAN, even where the defect would sooner ionise. A site has no value where none of that sort was converged, and may have none where its search suggests a lower one, so those that have one needn't be typical. Nor has it one in a method in which the hop is shallow, with a filled level at its start or a counted saddle over the conduction edge or within 0.3 eV of it. Against the RPA at the same structures, 36 barriers of defects with H were on average 12% lower in r²SCAN, and 7 to 8% in HSE06 and DD-PBE0, while HISS's scattered by 12%. For 24 of bare vacancies, the root mean square difference was 5% in HSE06 and DD-PBE0, 10% in r²SCAN and 14% in HISS. Converged again in cells eight times as large, in r²SCAN at the lower cutoff, 61 barriers moved by 0.10 eV (root mean square; 12% of their mean), and most where the defect rearranges the film widely. Nine more had saddles whose filled level lay over r²SCAN's conduction edge or within 0.3 eV of it, and at least four of those ionised. Even with their electrons kept at the defect, the nine fell by 25% on average (17% in HSE06 at those structures), and two by over 75%. We found no measured barrier or rate that is known to be this defect's, so these values are unchecked. Models of films' anneals and transistors' drift that were built on like calculations have missed their tests against measurements."], "members": [{"member": "cell 3, site 167 (In2Zn2)", "r²SCAN": 1.75, "HSE06": 1.86, "DD-PBE0": 1.95, "HISS": 2.26, "HSE06, relaxed": 1.86}, {"member": "cell 4, site 79 (InGaZn2)", "r²SCAN": 1.3, "HSE06": 1.39, "DD-PBE0": 1.45, "HISS": 1.63, "HSE06, relaxed": 1.39}, {"member": "cell 5, site 122 (Ga2Zn)", "note": "Its defect led to a lower form of the cell.", "r²SCAN": 1.85, "HSE06": 1.97, "DD-PBE0": 2.04, "HISS": 2.29, "HSE06, relaxed": 1.97}, {"member": "cell 6, site 118 (In2Ga)", "note": "In r²SCAN it would probably ionise first.", "HSE06": 1.65, "DD-PBE0": 1.73, "HISS": 1.99, "HSE06, relaxed": 1.64}, {"member": "cell 7, site 73 (In2Ga2)", "HSE06": 1.54, "DD-PBE0": 1.59, "HISS": 1.74, "HSE06, relaxed": 1.56}, {"member": "cell 8, site 125 (Zn3)", "note": "Its defect led to a lower form of the cell.", "HSE06": 1.49, "DD-PBE0": 1.54, "HISS": 1.7, "HSE06, relaxed": 1.49}], "agreement": {"margin": 0.05, "all methods": {"on_each_member's_sign": {"agree": 6, "disagree": 0}, "on_each_pair's_order": {"agree": 13, "disagree": 0, "too_close_to_tell": 2}}, "DD-PBE0 against HSE06": {"on_each_member's_sign": {"agree": 6, "disagree": 0}, "on_each_pair's_order": {"agree": 14, "disagree": 0, "too_close_to_tell": 1}, "mean_difference": 0.0667, "mean_absolute_difference_as_percent_of_the_mean_size": 4.0, "mean_absolute_difference_in_changes_between_members_as_percent_of_their_mean_size": 7.3}, "HISS against HSE06": {"on_each_member's_sign": {"agree": 6, "disagree": 0}, "on_each_pair's_order": {"agree": 13, "disagree": 0, "too_close_to_tell": 2}, "mean_difference": 0.285, "mean_absolute_difference_as_percent_of_the_mean_size": 17.3, "mean_absolute_difference_in_changes_between_members_as_percent_of_their_mean_size": 35.7}, "HSE06, relaxed against HSE06": {"on_each_member's_sign": {"agree": 6, "disagree": 0}, "on_each_pair's_order": {"agree": 14, "disagree": 0, "too_close_to_tell": 1}, "mean_difference": 0.00167, "mean_absolute_difference_as_percent_of_the_mean_size": 0.3, "mean_absolute_difference_in_changes_between_members_as_percent_of_their_mean_size": 3.6}, "r²SCAN against HSE06": {"on_each_member's_sign": {"agree": 3, "disagree": 0}, "on_each_pair's_order": {"agree": 3, "disagree": 0}, "mean_difference": -0.107, "mean_absolute_difference_as_percent_of_the_mean_size": 6.1, "mean_absolute_difference_in_changes_between_members_as_percent_of_their_mean_size": 5.2}}}]}